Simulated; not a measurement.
{"formula": "ErRe2", "space_group": "P6_3/mmc", "property": "Bader charges", "method": {"name": "r²SCAN, with Bader's analysis of the density", "program": "our DFT code", "known_error": "In our tests on ten compounds of lanthanides with 4f in the core, our DFT code's charge on the lanthanide was 0.03 to 0.08 e higher than VASP's, and no other element's differed by more."}, "notes": ["A Bader charge is not an oxidation state: in a salt it's usually smaller, and in an alloy it also counts how the atoms share the space.", "Our own script averages the atoms' charges, and gives any maximum of the density on a bond between two like atoms of a non-metal or metalloid to those atoms.", "Electrons between the atoms, as in an electride, count as an atom's unless the density has a maximum there.", "The values leave out spin–orbit coupling.", "The remaining notes are on the crystal's structure and ground state.", "Er is calculated as trivalent, with its 4f electrons held in the core, so their moment and levels are left out. Its PAW file is pslibrary's, regenerated with an added f projector that was set by agreement with VASP.", "The ground state's values with spin–orbit coupling are our DFT code's without it, plus the changes that VASP finds in r²SCAN, since our DFT code can't add it with our PAW files that hold 4f electrons in the core."], "values": {"mean_charges_e": {"Er": 1.52, "Re": -0.76}, "mean_basin_volumes_Å3": {"Er": 14.3, "Re": 20.2}}, "structure": {"cell": {"a": 5.371, "c": 8.753}, "sites": [["Er", "4f", "1/3", "2/3", 0.0617], ["Re", "2a", 0, 0, 0], ["Re", "6h", 0.829, 0.658, 0.25]], "relaxed_in": "r²SCAN", "starting_structure": "a calculated one from the Materials Project"}, "ground_state": {"method": "r²SCAN", "program": "our DFT code", "energy_above_hull_meV_per_atom": 0, "magnetic_order_without_4f_moments": "none"}, "run_times": {"this_property": ["Our DFT code, r²SCAN single point with Bader charges (12 atoms, 486 k-points): 50 s on 4 vCPUs (AMD EPYC)."]}}